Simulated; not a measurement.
{"series": "Exchange of hydroxide, oxide or water for HF, to give Ti(IV) with 2 × fluoride, at a net charge of q", "what_changes": "the net charge q, by protons", "about": "These values are gathered from the members' own records, and the series may have further members that aren't given here. A pair of members is compared in the methods that have both. The methods disagree on it if two put it in opposite orders, each by more than any stated margin, and it's otherwise too close to tell if one is within that margin. Signs are counted likewise. A percentage is null where the mean size is within the margin. Agreement between methods doesn't show that they're right.", "quantities": [{"quantity": "log₁₀ K of exchange, with 12 outer waters", "methods_and_checks": ["Single points in def2-TZVPD and SMD water, with any CCSD(T) in a local approximation (DLPNO) and near its basis limit, on B3LYP-D4's structures and vibrations of the lowest forms that a learned potential proposed, at 25 °C. Any CCSD(T) has ωB97M-V's outer waters. All methods share their arrangements, which scatter by about 6 kJ/mol a solute, so small differences between members may be chance. We found too few measured constants of this sort to check it. As a rough guide, this is the check of our binding constants. Against 553 binding constants that were measured, or follow from measured constants, ωB97M-V's values with 12 outer waters were 2.5 powers of ten off on average (50% of their mean size), with a mean error of +1.8.", "The local approximation can err more for a metal's oxo ions than for other species. On seven such reactions it was within 0.04 eV of canonical CCSD(T) for four, and off by 1.0, 2.2 and 2.3 powers of ten for the rest, the last being for HMnO₄'s pKa with no outer waters, which it puts at −2.0 against the canonical −4.3 (about 50% off)."], "members": [{"member": "q = +2", "note": "[TiF(OH)(H₂O)₄]²⁺ + HF ⇌ [TiF₂(H₂O)₄]²⁺ + H₂O. Its record lists a doubt.", "ωB97M-V": 0.8, "PBE0-D3(BJ)": 0.2, "r²SCAN-D4": 0.7, "CCSD(T)": -0.4}, {"member": "q = 0", "note": "[TiF(OH)₃(H₂O)₂] + HF ⇌ [TiF₂(OH)₂(H₂O)₂] + H₂O.", "ωB97M-V": 8.5, "PBE0-D3(BJ)": 7.0, "r²SCAN-D4": 6.2, "CCSD(T)": 8.1}, {"member": "q = −2", "note": "[TiOF(OH)₃]²⁻ + HF ⇌ [TiOF₂(OH)₂]²⁻ + H₂O.", "ωB97M-V": 8.9, "PBE0-D3(BJ)": 7.6, "r²SCAN-D4": 7.5, "CCSD(T)": 8.4}], "agreement": {"margin": 0.5, "all methods": {"on_each_member's_sign": {"agree": 2, "disagree": 0, "too_close_to_tell": 1}, "on_each_pair's_order": {"agree": 2, "disagree": 0, "too_close_to_tell": 1}}, "PBE0-D3(BJ) against ωB97M-V": {"on_each_member's_sign": {"agree": 2, "disagree": 0, "too_close_to_tell": 1}, "on_each_pair's_order": {"agree": 2, "disagree": 0, "too_close_to_tell": 1}, "mean_difference": -1.13, "mean_absolute_difference_as_percent_of_the_mean_size": 18.7, "mean_absolute_difference_in_changes_between_members_as_percent_of_their_mean_size": 11.1}, "r²SCAN-D4 against ωB97M-V": {"on_each_member's_sign": {"agree": 3, "disagree": 0}, "on_each_pair's_order": {"agree": 2, "disagree": 0, "too_close_to_tell": 1}, "mean_difference": -1.27, "mean_absolute_difference_as_percent_of_the_mean_size": 20.9, "mean_absolute_difference_in_changes_between_members_as_percent_of_their_mean_size": 27.2}, "CCSD(T) against ωB97M-V": {"on_each_member's_sign": {"agree": 2, "disagree": 0, "too_close_to_tell": 1}, "on_each_pair's_order": {"agree": 2, "disagree": 0, "too_close_to_tell": 1}, "mean_difference": -0.7, "mean_absolute_difference_as_percent_of_the_mean_size": 11.5, "mean_absolute_difference_in_changes_between_members_as_percent_of_their_mean_size": 9.9}}}, {"quantity": "log₁₀ K of exchange, with no outer waters", "methods_and_checks": ["Single points in def2-TZVPD and SMD water, with any CCSD(T) in a local approximation (DLPNO) and near its basis limit, on B3LYP-D4's structures and vibrations of the lowest forms that a learned potential proposed, at 25 °C. Each species' form was chosen by ωB97M-V, allowing for outer waters, and so needn't be its lowest without them, or in another method. We found too few measured constants of this sort to check it. As a rough guide, this is the check of our binding constants. Against 553 binding constants that were measured, or follow from measured constants, ωB97M-V's values with no outer waters were 9.3 powers of ten off on average (185% of their mean size), with a mean error of +9.3.", "The local approximation can err more for a metal's oxo ions than for other species. On seven such reactions it was within 0.04 eV of canonical CCSD(T) for four, and off by 1.0, 2.2 and 2.3 powers of ten for the rest, the last being for HMnO₄'s pKa with no outer waters, which it puts at −2.0 against the canonical −4.3 (about 50% off)."], "members": [{"member": "q = +2", "note": "[TiF(OH)(H₂O)₄]²⁺ + HF ⇌ [TiF₂(H₂O)₄]²⁺ + H₂O. Its record lists a doubt.", "ωB97M-V": 1.9, "PBE0-D3(BJ)": 1.7, "r²SCAN-D4": 2.7, "LC-ωPBE-D3(BJ)": 2.2, "CCSD(T)": 0.7}, {"member": "q = 0", "note": "[TiF(OH)₃(H₂O)₂] + HF ⇌ [TiF₂(OH)₂(H₂O)₂] + H₂O.", "ωB97M-V": 10.3, "PBE0-D3(BJ)": 10.2, "r²SCAN-D4": 10.9, "LC-ωPBE-D3(BJ)": 10.9, "CCSD(T)": 9.9}, {"member": "q = −2", "note": "[TiOF(OH)₃]²⁻ + HF ⇌ [TiOF₂(OH)₂]²⁻ + H₂O.", "ωB97M-V": 12.1, "PBE0-D3(BJ)": 12.0, "r²SCAN-D4": 12.4, "LC-ωPBE-D3(BJ)": 12.7, "CCSD(T)": 11.5}], "agreement": {"margin": 0.5, "all methods": {"on_each_member's_sign": {"agree": 3, "disagree": 0}, "on_each_pair's_order": {"agree": 3, "disagree": 0}}, "PBE0-D3(BJ) against ωB97M-V": {"on_each_member's_sign": {"agree": 3, "disagree": 0}, "on_each_pair's_order": {"agree": 3, "disagree": 0}, "mean_difference": -0.133, "mean_absolute_difference_as_percent_of_the_mean_size": 1.6, "mean_absolute_difference_in_changes_between_members_as_percent_of_their_mean_size": 1.0}, "r²SCAN-D4 against ωB97M-V": {"on_each_member's_sign": {"agree": 3, "disagree": 0}, "on_each_pair's_order": {"agree": 3, "disagree": 0}, "mean_difference": 0.567, "mean_absolute_difference_as_percent_of_the_mean_size": 7.0, "mean_absolute_difference_in_changes_between_members_as_percent_of_their_mean_size": 4.9}, "LC-ωPBE-D3(BJ) against ωB97M-V": {"on_each_member's_sign": {"agree": 3, "disagree": 0}, "on_each_pair's_order": {"agree": 3, "disagree": 0}, "mean_difference": 0.5, "mean_absolute_difference_as_percent_of_the_mean_size": 6.2, "mean_absolute_difference_in_changes_between_members_as_percent_of_their_mean_size": 2.9}, "CCSD(T) against ωB97M-V": {"on_each_member's_sign": {"agree": 3, "disagree": 0}, "on_each_pair's_order": {"agree": 3, "disagree": 0}, "mean_difference": -0.733, "mean_absolute_difference_as_percent_of_the_mean_size": 9.1, "mean_absolute_difference_in_changes_between_members_as_percent_of_their_mean_size": 7.8}}}, {"quantity": "the product's shortest bond from the centre to that ligand, in Å", "methods_and_checks": ["B3LYP-D4 in C-PCM water, with no outer waters. Each species' form was chosen by ωB97M-V, allowing for outer waters, and so needn't be its lowest without them, or in another method."], "members": [{"member": "q = +2", "note": "In [TiF₂(H₂O)₄]²⁺.", "B3LYP-D4": 1.761}, {"member": "q = 0", "note": "In [TiF₂(OH)₂(H₂O)₂].", "B3LYP-D4": 1.856}, {"member": "q = −2", "note": "In [TiOF₂(OH)₂]²⁻.", "B3LYP-D4": 1.924}]}]}